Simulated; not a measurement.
{"formula": "ZnCr2SnO6", "space_group": "R3", "property": "electronic permittivity and Born charges", "method": {"name": "HSE06 perturbation theory, with the ions held, on the structure from r²SCAN+U (U = 1 eV on Cr), in its magnetic order", "program": "dft", "known_error": "In our tests of HSE06 on 15 magnetic insulators, beside four in which it gave no value or didn't finish, the electronic permittivity was typically 6% from the measured one, and no crystal's mean error was much over 10%, except in two compounds of Eu, whose values were 20 and 51% too high."}, "notes": ["The indices and the reflectance, at normal incidence, hold well below the gap and above the vibrations, and the polarisability is by Clausius and Mossotti's relation. A single permittivity is a mean over directions, and the single index and the reflectance follow from the mean electronic permittivity. The principal indices are listed lowest first, and the birefringence is their spread.", "Tensors have x along a and y in the plane of a and b, and a Born tensor is that of the atom at its site's listed position, with a row for each direction of the field. An element's sites are numbered in the structure's order.", "The structure's stability wasn't tested in HSE06.", "The values leave out spin–orbit coupling.", "The remaining notes are on the crystal's structure and ground state.", "In our tests on oxides, the gap in r²SCAN with a U missed measured ones by 0.5 eV on average, and was about as often too wide as too narrow.", "r²SCAN+U can choose the wrong magnetic order, or give one to a crystal that really has none."], "values": {"electronic_permittivity": 4.6, "refractive_index": 2.14, "principal_refractive_indices": [2.129, 2.153, 2.153], "birefringence": 0.024, "reflectance_below_the_gap": 0.133, "electronic_polarisability_Å3_per_formula_unit": 13.7, "electronic_permittivity_tensor": [[4.64, 0, 0], [0, 4.64, 0], [0, 0, 4.53]], "born_charges_e": [{"site": "Zn", "mean": 2.42, "tensor": [[2.45, -0.11, 0], [0.11, 2.45, 0], [0, 0, 2.35]]}, {"site": "Cr1", "mean": 3.28, "tensor": [[3.37, 0.21, 0], [-0.21, 3.37, 0], [0, 0, 3.09]]}, {"site": "Cr2", "mean": 3.37, "tensor": [[3.18, -0.12, 0], [0.12, 3.18, 0], [0, 0, 3.74]]}, {"site": "Sn", "mean": 4.08, "tensor": [[4.14, -0.01, 0], [0.01, 4.14, 0], [0, 0, 3.97]]}, {"site": "O1", "mean": -2.21, "tensor": [[-2.35, 0.16, -0.45], [0.17, -2.09, 0.61], [-0.41, 0.82, -2.17]]}, {"site": "O2", "mean": -2.18, "tensor": [[-1.75, -0.06, 0.24], [-0.09, -2.57, -0.59], [0.35, -0.64, -2.21]]}]}, "structure": {"cell": {"a": 5.142, "c": 13.744}, "sites": [["Zn", "3a", 0, 0, 0], ["Cr", "3a", 0, 0, 0.2149], ["Cr", "3a", 0, 0, 0.7165], ["Sn", "3a", 0, 0, 0.5111], ["O", "9b", 0.0388, 0.6853, 0.7877], ["O", "9b", 0.047, 0.3574, 0.2858]], "relaxed_in": "r²SCAN+U (U = 1 eV on Cr)", "starting_structure": "a calculated one from the Alexandria database"}, "ground_state": {"method": "r²SCAN+U", "program": "dft", "energy_above_hull_meV_per_atom": 104, "magnetic_order": "ferromagnetic"}, "run_times": {"this_property": ["HSE06 single point (10 atoms, 50 k-points, spin-polarised): 29 s on 16 vCPUs (Intel Xeon).", "HSE06 DFPT permittivity and Born charges with their ground state (10 atoms, 50 k-points, further k-points of its own for the field's response, spin-polarised): 2.4 min on 16 vCPUs (Intel Xeon).", "Together these used 45 vCPU-minutes."]}}